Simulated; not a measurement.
{"material": "amorphous Al₅₉Si₂₄Li₁₇ oxide", "nominal_atomic_percent": {"Al": 24.08, "Li": 6.94, "O": 59.18, "Si": 9.8}, "how_its_cells_were_made": "The learned potential PET-MAD-S 1.6 cooled 6 melts of about 101 atoms (starting temperature 4000 to 4300 K) at 110 to 120 K/ps, with its pressure corrected to DFT's, to 45% of their starting temperature, and then to 300 K in a few ps. VASP, in r²SCAN+rVV10 without spin, then relaxed each glass's atoms and volume at 0 K. Springs kept the hot anions from pairing. So fast a quench leaves more disorder than a real glass has, and the composition may really crystallise or unmix.", "cell": "Number 6 of 6. One cell's values scatter about the glass's.", "atoms_in_the_cell": {"Al": 23, "Li": 7, "O": 58, "Si": 10}, "structure": {"method": "A learned potential's quench, last relaxed in r²SCAN+rVV10 by our DFT code.", "cubic_cell_side_angstrom": 10.645, "positions_angstrom": {"Al": [[7.83, 1.72, 8.32], [1.75, 3.3, 5.32], [9.75, 3.25, 6.42], [10.0, 10.24, 3.98], [10.33, 5.94, 4.35], [0.11, 0.62, 6.88], [2.8, 6.15, 4.64], [2.38, 0.08, 10.61], [7.03, 2.81, 4.81], [4.26, 3.78, 6.08], [2.32, 5.83, 0.04], [9.46, 6.08, 7.19], [9.82, 8.69, 6.84], [0.0, 2.91, 3.4], [2.89, 3.98, 2.38], [9.92, 7.1, 9.91], [7.05, 4.48, 7.31], [5.56, 0.15, 4.77], [4.97, 1.69, 9.39], [9.97, 10.17, 9.77], [4.61, 8.56, 6.07], [5.25, 4.46, 3.17], [6.97, 7.73, 7.9]], "Li": [[0.48, 0.39, 1.82], [9.36, 8.69, 1.81], [2.73, 2.84, 10.28], [4.94, 1.61, 1.76], [4.09, 7.91, 9.07], [10.59, 4.77, 0.66], [1.38, 8.0, 2.83]], "O": [[3.3, 2.25, 5.89], [4.4, 3.37, 9.59], [7.63, 3.16, 3.26], [8.37, 9.51, 3.98], [10.4, 4.12, 4.76], [3.37, 1.1, 9.65], [6.13, 1.53, 8.1], [9.68, 8.68, 10.61], [2.76, 4.7, 5.8], [2.59, 0.68, 1.68], [10.11, 4.56, 7.47], [2.14, 4.25, 0.82], [2.36, 0.26, 4.37], [7.93, 3.66, 6.05], [3.49, 7.5, 5.4], [3.69, 5.27, 3.39], [6.76, 1.21, 5.22], [9.21, 5.97, 3.01], [7.35, 7.08, 4.37], [10.17, 1.29, 3.61], [3.3, 9.01, 2.61], [10.18, 9.99, 8.07], [5.95, 1.28, 0.17], [7.62, 6.11, 7.41], [0.17, 9.4, 2.72], [2.89, 6.89, 1.29], [5.96, 9.07, 4.96], [4.72, 0.46, 3.28], [7.58, 3.69, 0.68], [8.82, 5.69, 10.16], [5.21, 4.53, 7.45], [7.71, 3.59, 8.75], [5.51, 3.81, 4.85], [6.18, 5.36, 9.75], [10.36, 9.95, 5.68], [0.66, 0.35, 10.5], [6.48, 5.47, 2.58], [8.36, 0.62, 9.7], [1.27, 6.39, 3.89], [3.59, 5.89, 9.37], [9.91, 6.98, 5.74], [0.62, 2.26, 6.14], [7.71, 7.47, 1.61], [3.11, 9.11, 10.55], [7.1, 8.04, 9.61], [5.24, 8.02, 0.88], [9.84, 7.45, 8.18], [8.27, 1.34, 1.52], [4.26, 10.39, 6.02], [1.87, 0.23, 7.06], [9.23, 1.7, 7.28], [7.18, 9.78, 0.95], [9.92, 3.41, 1.88], [7.95, 8.63, 6.57], [0.72, 6.26, 10.32], [4.48, 3.26, 2.18], [5.3, 8.03, 7.56], [1.77, 3.17, 3.52]], "Si": [[7.38, 0.61, 0.4], [8.36, 2.93, 1.87], [4.78, 4.83, 9.11], [7.68, 6.45, 2.89], [3.19, 10.61, 2.99], [6.8, 8.27, 0.52], [2.87, 0.61, 5.91], [7.52, 8.58, 4.94], [7.64, 4.64, 10.05], [3.66, 8.27, 1.18]]}}, "density": {"method": "The volume that VASP's r²SCAN+rVV10 gave after the learned potential's quench.", "known_error": "It was 4% from the measured density (root mean square) in 45 oxide glasses and dense films.", "g_per_cm3": 2.59}, "thermal_conductivity": {"method": "Calculated by the harmonic theory of Allen and Feldman, in r²SCAN+rVV10 without spin, by our plane-wave PAW DFT code. That relaxed the cell's atoms again at its volume, to 0.003 eV/Å, and found its force constants by perturbation theory, at 500 eV and Γ. They were interpolated to 4×4×4 wavevectors, with the long-ranged forces of the Born charges. A mode's diffusivity sums its couplings to the others by the heat flux, and we gave that sum's delta function a Gaussian's standard deviation of 1.5 meV, which is four spacings of the lower half of the modes. The modes have Bose–Einstein statistics, and the structure is frozen at every temperature. Anharmonicity, the long free paths of sound waves, any electrons' heat and a film's interfaces are left out.", "known_error": "It usually reads low, and it failed its check on films. For about 55 bulk oxide glasses at room temperature, it gave a median 0.8 of the measured value, and 0.65 to 1.1 for eight in ten. About a quarter of those were measured as diffusivities, which we multiplied by our own heat capacities. For 19 oxide and nitride films the median was 0.8 too, but that range was 0.5 to 1.6, and it predicted the changes between one laboratory's films no better than assuming none. In–Zn and In–Ga–Zn oxides read 0.45 to 0.75, and no oxide of Hf or Zr could be checked. Other temperatures are nearly unchecked, and the cold values can be much lower still, as Si₃N₄'s was at 100 K.", "at_300_k_w_per_m_k": 1.15, "along_x_y_and_z_at_300_k_w_per_m_k": [1.24, 1.17, 1.04], "by_temperature_w_per_m_k": {"100 K": 0.509, "150 K": 0.754, "200 K": 0.931, "250 K": 1.06, "300 K": 1.15, "400 K": 1.27, "500 K": 1.34, "600 K": 1.39}}, "dielectric_response": {"method": "Perturbation theory in r²SCAN+rVV10 by our DFT code, on a shifted 2×2×2 mesh, with the ions' part from the harmonic modes at Γ. One soft mode can dominate that part in a cell.", "known_error": "These weren't themselves checked against measurements. In 356 oxide cells both constants were a median 2% above those of a method in VASP, whose static constant erred by about 25% against measured oxides. That one was 1.6 to 1.8 times too high for five of nine films with much La or Zr, and only 0.4 to 0.6 of the four highest measured constants, those of Nb₂O₅, SrTa₂O₆, LaLuO₃ and a bismuth borate.", "electronic_dielectric_constant": 2.48, "static_dielectric_constant": 6.82, "mean_born_charges_e": {"Al": 2.61, "Li": 1.05, "O": -1.71, "Si": 3.17}}, "run_times": ["r²SCAN+rVV10 relaxation, perturbation theory with a field and Allen–Feldman sums in our DFT code (98 atoms): 349 s on 16 vCPUs (AMD EPYC)."]}